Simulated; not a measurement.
{"formula": "C7H15NO4", "space_group": "P2_1", "property": "orbital make-up of the electronic states", "method": {"name": "r²SCAN+rVV10, with Löwdin's projections of the states", "program": "our DFT code", "known_error": "In our tests on 61 crystals, our DFT code and VASP agreed within 0.05 eV on a centre and 1 point on a share nine times in ten, but another choice of orbitals often changes a share by 10 to 60% of itself, and typically moves a centre by 0.1 eV, or by 0.3 for an early metal's d and 0.7 for a metal's p."}, "notes": ["Our DFT code projects the states on free atoms' orbitals, made orthogonal by Löwdin's method, and our own script averages over energy, so counts and shares are approximate.", "A shell's centre is the mean energy of the middle 80% of its filled states, over all its element's atoms, and its marks are the means around their 10% and 90% points. Its count includes its share of the bonds, so a formally empty shell has one too.", "Energies are from the valence-band top, and states are counted down to −12 eV. A shell may have gaps between its marks, so its centre is a mean and needn't be a level. Weight in a distant band can pull a mark far out, and the centre too.", "The shares of the highest filled and the lowest empty state are means over any states that are degenerate with them. Those within 0.3 eV can differ, since a flatter band nearby can outweigh that state.", "The rest of the states lies in shells that aren't named, such as most elements' outer s, or in no orbital, as between the atoms.", "The remaining notes are on the crystal's structure and ground state.", "In a crystal of molecules, the gap in r²SCAN+rVV10 was typically 35 to 45% narrower than by G₀W₀ in our tests."], "caution": "Some of these results are doubtful; see the notes after them.", "structure": {"cell": {"a": 5.966, "b": 7.05, "c": 9.842, "beta": 105.64}, "sites": [["C", "2a", 0.0173, 0, 0.2238], ["C", "2a", 0.1152, 0.3451, 0.2849], ["C", "2a", 0.1278, 0.9239, 0.7813], ["C", "2a", 0.1745, 0.3069, 0.4437], ["C", "2a", 0.2041, 0.1905, 0.0774], ["C", "2a", 0.374, 0.1584, 0.4694], ["C", "2a", 0.4122, 0.1207, 0.3248], ["H", "2a", 0.0285, 0.1822, 0.5749], ["H", "2a", -0.0107, 0.9898, 0.3281], ["H", "2a", 0.0315, 0.2097, 0.0062], ["H", "2a", 0.1024, 0.8727, 0.2], ["H", "2a", 0.1462, 0.5274, 0.8542], ["H", "2a", 0.2374, 0.4503, 0.2644], ["H", "2a", 0.2334, 0.4394, 0.4998], ["H", "2a", 0.285, 0.064, 0.0482], ["H", "2a", 0.314, 0.3139, 0.0778], ["H", "2a", 0.3187, 0.0309, 0.5145], ["H", "2a", 0.3641, 0.732, 0.056], ["H", "2a", 0.4599, 0.9761, 0.3049], ["H", "2a", 0.4634, 0.7193, 0.6996], ["H", "2a", 0.4509, 0.1516, 0.813], ["H", "2a", 0.4665, 0.7101, 0.457], ["O", "2a", 0.0257, 0.7403, 0.5197], ["O", "2a", 0.1631, 0.084, 0.7331], ["O", "2a", 0.2686, 0.8349, 0.8761], ["O", "2a", 0.3859, 0.6929, 0.1533], ["N", "2a", 0.1794, 0.1628, 0.2225]], "relaxed_in": "r²SCAN+rVV10", "starting_structure": "a measured one from the Crystallography Open Database"}, "values": {"filled_shells": {"C 2p": {"electrons_per_atom": 2.8, "centre_eV": -4.74, "lower_mark_eV": -8.5, "upper_mark_eV": -2.2}, "H 1s": {"electrons_per_atom": 0.6, "centre_eV": -5.18, "lower_mark_eV": -9.7, "upper_mark_eV": -2.5}, "O 2p": {"electrons_per_atom": 4.8, "centre_eV": -2.62, "lower_mark_eV": -6.8, "upper_mark_eV": -0.2}, "N 2p": {"electrons_per_atom": 2.8, "centre_eV": -5.97, "lower_mark_eV": -10.4, "upper_mark_eV": -3.1}}, "shares_within_0.3_eV_of_the_valence_band_top_percent": {"O 2p": 81, "C 2p": 12, "H 1s": 3, "the rest": 3}, "shares_within_0.3_eV_of_the_conduction_band_bottom_percent": {"C 2p": 50, "O 2p": 31, "H 1s": 8, "the rest": 10}, "shares_of_the_highest_filled_state_percent": {"O 2p": 85, "C 2p": 12, "H 1s": 1, "the rest": 2}, "shares_of_the_lowest_empty_state_percent": {"C 2p": 49, "O 2p": 30, "H 1s": 9, "the rest": 11}}, "ground_state": {"method": "r²SCAN+rVV10", "program": "our DFT code", "energy_above_hull_meV_per_atom": 137, "magnetic_order": "none"}, "notes_on_the_results": {"notes": ["What a shell has below the lowest energy that is counted, as in the 2s bands of N, O and F, is left out, so its count can be short. That limit may run through a band here, so the marks and centres of N 2p may depend on it."]}, "run_times": {"this_property": ["Our DFT code, r²SCAN+rVV10 single point with density of states (54 atoms, 60 k-points, 480-point k-mesh for the density of states): 1.8 min on 16 vCPUs (AMD EPYC)."]}}